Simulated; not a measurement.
{"formula": "Mn3FeCr8O16", "space_group": "Cm", "property": "refractive index and optical absorption", "method": {"name": "r²SCAN+U by independent particles, moved to HSE06's gap, without excitons, local fields, phonons or spin–orbit coupling", "program": "dft", "known_error": "We have no test on magnets, and in our tests on 54 other crystals with direct gaps over 1.2 eV, it missed the refractive index measured below the gap by 3% on average."}, "notes": ["In a magnet one shift for all transitions is crude, and those within an ion's own shell, which colour many such crystals, are missing.", "The onsets share the error of HSE06's gap. In our tests on 44 magnetic insulators of 3d metals, HSE06 missed the measured gap, mostly an edge of absorption, by 0.7 eV on average, and was usually too wide.", "Coordinates of k are in the reciprocal axes of the conventional cell.", "The remaining notes are on the crystal's structure and ground state.", "In our tests on oxides, the gap in r²SCAN with a U missed measured ones by 0.5 eV on average, and was about as often too wide as too narrow.", "r²SCAN+U can choose the wrong magnetic order, or give one to a crystal that really has none.", "With a U, an order of the d orbitals can distort a crystal far more than it really does."], "values": {"refractive_index_at_long_wavelengths": 2.15, "electronic_permittivity": 4.61, "refractive_index_at_589_nm": 2.22, "refractive_index_at_589_nm_by_polarisation": {"at 35° from a": 2.21, "at 55° from c": 2.23, "along b": 2.23}, "birefringence_at_long_wavelengths": 0.017, "birefringence_at_589_nm": 0.028, "abbe_number": 19, "onset_of_direct_absorption_at_1_per_μm_eV": 2.95, "onset_above_band_gap_eV": 0.08, "onset_of_direct_absorption_at_10_per_μm_eV": 4.33, "direct_absorption_at_589_nm_per_μm": 0, "efficiency_of_an_ideal_solar_cell_0.5_μm_thick_by_direct_absorption_percent": 4.8}, "structure": {"cell": {"a": 10.354, "b": 5.954, "c": 10.354, "beta": 109.79}, "sites": [["Mn", "2a", 0, 0, 0], ["Mn", "2a", 0.1251, 0, 0.3753], ["Mn", "2a", 0.5012, 0, 0.4999], ["Fe", "2a", 0.6261, 0, 0.8747], ["Cr", "2a", 0.0641, 0, 0.6878], ["Cr", "2a", 0.313, 0, 0.9376], ["Cr", "2a", 0.5621, 0, 0.1872], ["Cr", "2a", 0.8131, 0, 0.4374], ["Cr", "4b", 0.3117, 0.2502, 0.1865], ["Cr", "4b", 0.3146, 0.2502, 0.6883], ["O", "2a", 0.1959, 0, 0.5845], ["O", "2a", 0.2084, 0, 0.0682], ["O", "2a", 0.4195, 0, 0.808], ["O", "2a", 0.4307, 0, 0.291], ["O", "2a", 0.6922, 0, 0.0812], ["O", "2a", 0.7101, 0, 0.5694], ["O", "2a", 0.9161, 0, 0.3052], ["O", "2a", 0.9328, 0, 0.7916], ["O", "4b", 0.1947, 0.2777, 0.3049], ["O", "4b", 0.1959, 0.2253, 0.8056], ["O", "4b", 0.43, 0.2226, 0.0698], ["O", "4b", 0.4314, 0.2777, 0.5699]], "relaxed_in": "r²SCAN+U (U = 1.7 eV on Mn, 2.5 eV on Fe and 1 eV on Cr)", "starting_structure": "a guess, made by putting other elements into another crystal's structure, and relaxing or resizing it with learned potentials"}, "ground_state": {"method": "r²SCAN+U", "program": "dft", "energy_above_hull_meV_per_atom": 0, "magnetic_order": "ferrimagnetic"}, "notes_on_the_results": {"notes": ["Every transition is moved up by 0.74 eV, which makes the least direct gap 2.88 eV, as in HSE06. That is also its band gap. The calculated cell is nearly 2 copies of a smaller one, whose bands it folds together, so the least direct gap here may be an indirect gap of that smaller cell.", "The transition across r²SCAN+U's least direct gap, at the zone-boundary point k = (0.5, 0.5, −0.5) in this cell's folded zone, is weak: its Kane energy 2|p|²/m is 0.21 eV, as a mean over polarisations. The first transition at that point whose mean Kane energy is 1 eV or more lies 2.60 eV higher.", "Some polarisation reaches 1 per μm at 2.91 eV, and at 3.80 eV all of them do, a spread of 0.88 eV. The first polarisation lies along b and the last at 34° from a, 90° apart.", "Up to 10 eV, the mean ε₂, smoothed by 0.1 eV, has peaks of 0.46 at 3.4 eV and 6.8 at 7.0 eV.", "Sunlight (AM1.5G) offers 2.6 mA/cm² above the band gap of 2.88 eV, of which a film 500 nm thick on a mirror, with no reflection at its front, absorbs 2.0. With only the radiative loss of a perfect absorber with that gap, a film's efficiency would be 4.8%.", "The remaining notes are on the crystal's structure and ground state.", "The crystal's structure is within 0.1 Å of space group R3m.", "The crystal's relaxation began in space group R3m with 28 atoms in the primitive cell, and didn't keep that symmetry."]}, "run_times": {"this_property": ["HSE06 single point with band energies (28 atoms, 24 k-points, bands at 4 k-points, spin-polarised): 1.8 min on 16 vCPUs (AMD EPYC).", "r²SCAN+U single point with independent-particle optics (28 atoms, 160 k-points, 40-point k-mesh for the optics, 268 bands, k·p interpolation between the k-points, spin-polarised): 4.0 min on 16 vCPUs (AMD EPYC).", "r²SCAN+U single point with independent-particle optics (28 atoms, 160 k-points, 1 k-point for the optics, 98 empty bands, spin-polarised): 3.2 min on 16 vCPUs (AMD EPYC).", "Together these used 2.4 vCPU-hours."]}}